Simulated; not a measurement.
{"formula": "Mn2AuC", "space_group": "R-3m", "property": "plasma frequency and Fermi velocity", "method": {"name": "r²SCAN", "program": "The DFT code and BoltzTraP2 26.3.1", "known_error": "In our tests on 28 metals, its plasma frequencies missed the measured ones by 13% in the median and were mostly too high, most of all in the magnets Fe and FeSn, at 1.7 and 2.6 times the measured."}, "notes": ["BoltzTraP2 interpolated the bands from 1403 irreducible k-points. The sums over the Fermi surface are at 300 K, without spin–orbit coupling. The plasma frequency is Drude's, unscreened. All electrons are taken to have one mean free path λ, which isn't calculated. Correlations that make electrons heavier are left out.", "These are the figures of the magnetic order that is given, and can change much with that order.", "The remaining notes are on the crystal's structure and ground state.", "r²SCAN can give a metal moments that are too large, or that the real one lacks, and can choose the wrong order."], "values": {"plasma_frequency_eV": 2.27, "rms_fermi_velocity_1e5_m_per_s": 2.72, "resistivity_times_mean_free_path_1e-16_ohm_m2": 27.8, "lowest_plasma_frequency_eV": 1.51, "highest_plasma_frequency_eV": 2.57, "resistivity_times_mean_free_path_along_best_axis_1e-16_ohm_m2": 20.9, "resistivity_times_mean_free_path_along_worst_axis_1e-16_ohm_m2": 84.0}, "structure": {"cell": {"a": 2.947, "c": 19.571}, "sites": [["Mn", "6c", 0, 0, 0.2209], ["Au", "3a", 0, 0, 0], ["C", "3b", 0, 0, 0.5]], "relaxed_in": "r²SCAN", "starting_structure": "a calculated one from the Alexandria database"}, "ground_state": {"method": "r²SCAN", "program": "dft", "energy_above_hull_meV_per_atom": 153, "magnetic_order": "antiferromagnetic"}, "notes_on_the_results": {"notes": ["The plasma frequency is 2.57 eV in the ab plane and 1.51 along c, with a root mean square of 2.27. On their own k-mesh, these sums have 0.33 states per eV and atom at the Fermi level.", "The resistivity times λ is 20.9 × 10⁻¹⁶ Ω m² in the ab plane and 84.0 along c, with a harmonic mean of 27.8."]}, "run_times": {"this_property": ["r²SCAN single point with band energies, 8 runs (8 atoms, 2,888 k-points, spin-polarised): from 25 s (bands at 111 k-points) to 47 s (bands at 701 k-points) on 16 vCPUs (Intel Xeon), summing to 4.5 min.", "BoltzTraP2, band interpolation and Boltzmann transport, 4 runs (8 atoms, 8 bands): from 5 s (111 irreducible k-points) to 17 s (1,403 irreducible k-points) on 4 vCPUs (Intel Xeon), summing to 37 s.", "Together these used 74 vCPU-minutes."]}}